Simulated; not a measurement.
{"formula": "CaCo4Sn2Ge4", "space_group": "I-42m", "property": "relaxed structure and formation energy", "method": {"name": "r²SCAN", "program": "dft", "known_error": "On alloys and other crystals with few anions or none in our tests, it missed measured formation enthalpies by 0.05 eV per atom and volumes by 1.5% on average. Its competing phases and elements may have used any of our builds. Put on one zero, their energies agreed within 0.13 meV per atom in nine of ten, but about one magnetic run in fifty ended in another state."}, "notes": ["A learned potential took the relaxation's first steps, and DFT finished it. No distortion of lower symmetry was looked for, except any that an order of spins or orbitals brings, so the crystal may be unstable against one.", "The values with spin–orbit coupling rest on a further run, with no atom moved. All the others leave it out.", "The hull is built from a list of measured and predicted phases of these elements, in the same method. Most of those were relaxed by a learned potential and then loosely by DFT, which in a few left the potential's cell as it was.", "In our tests the cohesive energies of 22 transition metals missed by 0.4 eV per atom on average, and a compound carries its elements' errors in proportion.", "The states at the Fermi level are averaged over about 0.1 eV.", "Our list of phases has no other structure of this formula, so none was compared.", "r²SCAN puts the magnetic metals Cr, Fe and Co too low in energy beside many of their compounds, so one that has been made can seem unstable, most of all where that element is among its competing phases. In our tests, the formation energies of CoSb, Co₂P, Zr₂Co, HfCo₂, FeGe, FeSi and Cr₃Si lay about 0.1 to 0.2 eV per atom above measured ones, but those of Pt's alloys with Cr or Fe (CrPt₃, FePt, FePt₃ and Fe₃Pt) lay about as far below. r²SCAN puts grey tin, the reference for Sn, about 0.1 eV per atom too far below white tin, the metal (against the real difference in Mehl et al., arXiv:2010.07168). So a metal's formation energy can be about 0.1 eV too high for each Sn atom, as our fit to measured intermetallics also finds, with a wide scatter. That changes its energy above the hull only where elemental Sn is a competing phase."], "structure": {"cell": {"a": 6.53, "c": 8.398}, "sites": [["Ca", "2a", 0, 0, 0], ["Co", "8i", 0.1615, 0.1615, 0.4066], ["Sn", "4c", 0, 0.5, 0], ["Ge", "8i", 0.1783, 0.1783, 0.6988]], "relaxed_in": "r²SCAN", "before_relaxation": {"source": "a calculated one from the Open Quantum Materials Database", "space_group": "I-42m", "cell": {"a": 6.584, "c": 8.482}, "sites": [["Ca", "2a", 0, 0, 0], ["Co", "8i", 0.1623, 0.1623, 0.4079], ["Sn", "4c", 0, 0.5, 0], ["Ge", "8i", 0.1773, 0.1773, 0.7003]]}}, "values": {"formation_energy_eV_per_atom": -0.191, "energy_above_hull_meV_per_atom": 34, "cohesive_energy_eV_per_atom": 4.1, "band_gap_eV": 0.0, "states_at_fermi_level_per_eV_per_atom": 0.38, "unenhanced_sommerfeld_coefficient_mJ_per_K2_per_mol_of_atoms": 0.89, "density_g_per_cm3": 7.45, "volume_Å3_per_atom": 16.28, "magnetic_order": "none", "formation_energy_with_spin_orbit_eV_per_atom": -0.191, "band_gap_with_spin_orbit_eV": 0.0, "states_at_fermi_level_with_spin_orbit_per_eV_per_atom": 0.38, "dimensions_of_bonding": 3, "is_polar": false, "nearest_neighbours_Å": {"Co–Ge": 2.29, "Co–Sn": 2.57, "Ca–Ge": 3.02}, "neighbours": {"Ca": "8 Ge (4 at 3.02 and 4 at 3.41 Å), 4 Co at 3.22 Å and 4 Sn at 3.26 Å", "Co": "4 Ge (1 at 2.29, 2 at 2.39 and 1 at 2.46 Å), 2 Sn at 2.57 Å, 2 Co at 2.63 Å and 1 Ca at 3.22 Å [1 more Co at 2.98 Å]", "Sn": "4 Co at 2.57 Å, 4 Ge at 2.92 Å and 2 Ca at 3.26 Å", "Ge": "4 Co (1 at 2.29, 2 at 2.39 and 1 at 2.46 Å), 2 Sn at 2.92 Å, 2 Ca at 3.02 and 3.41 Å and 1 Ge at 3.29 Å"}, "lowest_mixture_of_other_formulas": [{"formula": "CoGe", "space_group": "Pnma", "share_of_atoms": 0.727, "formation_energy_eV_per_atom": -0.104, "structure_is_by_analogy": true}, {"formula": "CaSn2", "space_group": "R-3m", "share_of_atoms": 0.273, "formation_energy_eV_per_atom": -0.548, "structure_is_by_analogy": true}], "energy_above_that_mixture_meV_per_atom": 34}, "notes_on_the_results": {"notes": ["The formation energy is relative to fcc Ca, ferromagnetic fcc Co (lower in r²SCAN than its usual form), grey Sn and diamond Ge.", "No lower state came from starting with parallel or opposed spins."]}, "run_times": {"relaxation_and_ground_state": ["The learned potential PET-OMat, first guess at the structure, which DFT may not use (11 atoms): 9 s on 4 vCPUs (AMD EPYC).", "r²SCAN single point, 7 runs (11 atoms): from 18 s (7×7×7 k-mesh, light settings) to 70 s (7×7×7 k-mesh, spin-polarised, light settings) on 4 vCPUs (AMD EPYC), summing to 5.5 min.", "r²SCAN single point, 5 runs (spin-polarised, light settings): from 19 s to 26 s (both of those: 11 atoms, 7×7×7 k-mesh) on 16 vCPUs (AMD EPYC), summing to 1.9 min.", "r²SCAN relaxation (11 atoms, 192 k-points, 5 steps): 35 s on 4 vCPUs (AMD EPYC).", "r²SCAN single point with band energies (11 atoms, 7×7×7 k-mesh, bands at 114 k-points): 18 s on 16 vCPUs (AMD EPYC).", "r²SCAN single point with density of states (11 atoms, 5×5×5 k-mesh, 10×10×10 k-mesh for the density of states): 43 s on 4 vCPUs (AMD EPYC).", "r²SCAN+SOC single point with density of states (11 atoms, 5×5×5 k-mesh, 10×10×10 k-mesh for the density of states): 36 s on 16 vCPUs (AMD EPYC).", "Together these used 72 vCPU-minutes."]}}